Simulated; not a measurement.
{"formula": "Cs", "space_group": "Fm-3m", "property": "relaxed structure and ground state", "method": {"name": "MS2", "program": "VASP 6.6.1", "in_general": "The crystal is relaxed with density functional theory in VASP, a plane-wave PAW code, using MS2, a meta-GGA functional, with spin. DFT starts from a learned potential's guess (PET-MAD or PET-OMat) where that lies near the starting structure, and from the starting structure too where the guess goes far. A few collinear magnetic orders are tried wherever a moment survives, and the relaxation keeps the starting symmetry unless such an order lowers it. All this is at 0 K, for perfectly ordered crystals, without zero-point energy, spin–orbit coupling, a Hubbard U or long-range dispersion forces. VASP gives the energies, forces and stresses, and our own optimiser moves the atoms and the cell, with the stress corrected for the finite cutoff. In our tests, runs on one structure settled in states up to 0.17 eV per atom apart, and volumes were up to 8% too small."}, "structure": {"cell": {"a": 7.848}, "sites": [["Cs", "4a", 0, 0, 0]], "relaxed_in": "MS2", "starting_structure": "a calculated one from the Materials Project", "before_relaxation": {"space_group": "Fm-3m", "cell": {"a": 7.897}, "sites": [["Cs", "4a", 0, 0, 0]]}}, "values": {"volume_Å3_per_atom": 120.82, "density_g_per_cm3": 1.83, "formation_energy_eV_per_atom": -0.003, "band_gap_eV": 0.0, "magnetic_order": "none"}, "notes_on_the_results": {"notes": ["Relaxed Cs: space group Fm-3m, 1 atom in the primitive cell, 120.82 Å³ per atom, 1.83 g/cm³", "Neighbours: Cs has 12 Cs at 5.55 Å [cuboctahedron].", "Formation energy: −0.003 eV per atom, from bcc Cs (space group Im-3m).", "Magnetism: no moments survive from a start with parallel spins. The first, coarse run had moments, which died in the relaxation.", "Band gap (MS2): none, so it is a metal. The density of states at the Fermi level, averaged over about 0.1 eV, is 1.27 per eV per atom."]}, "run_times": {"this_calculation": ["VASP, MS2 single point (1 atom, 4×4×4 k-mesh, spin-polarised, light settings): 83 s on 4 vCPUs (AMD EPYC).", "The learned potential PET-OMat, finite-difference Hessian to precondition DFT's relaxation, 2 runs (1 atom): 10 s each on 4 vCPUs (AMD EPYC).", "VASP, MS2 relaxation, 2 runs (1 atom, 3 steps): 2.9 min (1,024 k-points) and 5.8 min (432 k-points, spin-polarised) on 4 vCPUs (AMD EPYC).", "VASP, MS2 single point with band energies (1 atom, 7×7×7 k-mesh, bands at 45 k-points): 1.9 min on 4 vCPUs (AMD EPYC).", "Together these used 49 vCPU-minutes."]}}